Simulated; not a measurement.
{"formula": "CaPO3F·2H2O", "space_group": "P-1", "property": "Raman spectrum", "method": {"name": "harmonic modes at Γ, from force constants by displacements in r²SCAN+rVV10, and Born charges and Raman tensors by perturbation theory in r²SCAN, with Placzek's formula for a powder's areas at 532 nm and 300 K, off resonance", "program": "The DFT code, with our own scripts for the modes, their symmetries and their areas", "known_error": "In our tests on 40 insulators, half of 110 measured Raman lines were met within 1.4%, and nine in ten within 7%; the line of largest area was the one that is measured strongest in 8 of 10 crystals (whose spectra we took from memory), and no efficiency was set against a measured one."}, "notes": ["Strongest means of largest area. Widths aren't calculated, and a narrow line may stand taller.", "Only a few kinds of bond are examined in naming a mode's motion, so it may also stretch others.", "The remaining notes are on the crystal's structure and ground state.", "The gap in r²SCAN+rVV10 is typically 20 to 30% too narrow, by our tests."], "caution": "Some of these results are doubtful; see the notes after them.", "structure": {"cell": {"a": 5.702, "b": 5.96, "c": 8.252, "alpha": 109.26, "beta": 92.33, "gamma": 113.85}, "sites": [["Ca", "2i", 0.0251, 0.3282, 0.1493], ["H", "2i", 0.1129, 0.8656, 0.3668], ["H", "2i", 0.1937, 0.7764, 0.5101], ["H", "2i", 0.2255, 0.2943, 0.4785], ["H", "2i", 0.394, 0.2122, 0.3395], ["P", "2i", 0.4445, 0.1494, 0.8469], ["O", "2i", 0.0804, 0.7103, 0.3949], ["O", "2i", 0.2528, 0.1493, 0.967], ["O", "2i", 0.2238, 0.2152, 0.3549], ["O", "2i", 0.2692, 0.6963, 0.0671], ["O", "2i", 0.3601, 0.8678, 0.7162], ["F", "2i", 0.4128, 0.3066, 0.7306]], "relaxed_in": "r²SCAN+rVV10", "starting_structure": "a measured one from the Crystallography Open Database"}, "values": {"lines_allowed_by_symmetry": 36, "strongest_line_cm-1": 3313, "strongest_line_percent_of_area": 22, "strongest_line_efficiency_1e-9_per_cm_per_sr": 45, "total_efficiency_1e-9_per_cm_per_sr": 200, "lines": [{"frequency_cm-1": 86, "symmetry": "Ag", "area_percent_of_strongest": 5, "kinetic_energy_and_motion": "O 51%, F 37%"}, {"frequency_cm-1": 100, "symmetry": "Ag", "area_percent_of_strongest": 1, "kinetic_energy_and_motion": "O 43%, F 36%"}, {"frequency_cm-1": 106, "symmetry": "Ag", "area_percent_of_strongest": 5, "kinetic_energy_and_motion": "O 62%, F 21%"}, {"frequency_cm-1": 125, "symmetry": "Ag", "area_percent_of_strongest": 2, "kinetic_energy_and_motion": "O 33%, Ca 30%, P 19%"}, {"frequency_cm-1": 141, "symmetry": "Ag", "area_percent_of_strongest": "<1", "kinetic_energy_and_motion": "O 90%; turns PO₃F groups"}, {"frequency_cm-1": 148, "symmetry": "Ag", "area_percent_of_strongest": 2, "kinetic_energy_and_motion": "O 66%"}, {"frequency_cm-1": 169, "symmetry": "Ag", "area_percent_of_strongest": 1, "kinetic_energy_and_motion": "O 59%, Ca 24%"}, {"frequency_cm-1": 178, "symmetry": "Ag", "area_percent_of_strongest": 6, "kinetic_energy_and_motion": "O 64%, Ca 17%"}, {"frequency_cm-1": 200, "symmetry": "Ag", "area_percent_of_strongest": 1, "kinetic_energy_and_motion": "O 79%"}, {"frequency_cm-1": 211, "symmetry": "Ag", "area_percent_of_strongest": 4, "kinetic_energy_and_motion": "O 49%, Ca 32%"}, {"frequency_cm-1": 226, "symmetry": "Ag", "area_percent_of_strongest": 5, "kinetic_energy_and_motion": "O 55%, Ca 35%"}, {"frequency_cm-1": 238, "symmetry": "Ag", "area_percent_of_strongest": 2, "kinetic_energy_and_motion": "O 62%, Ca 17%"}, {"frequency_cm-1": 266, "symmetry": "Ag", "area_percent_of_strongest": 7, "kinetic_energy_and_motion": "O 51%, Ca 32%"}, {"frequency_cm-1": 303, "symmetry": "Ag", "area_percent_of_strongest": 8, "kinetic_energy_and_motion": "O 49%, Ca 37%"}, {"frequency_cm-1": 332, "symmetry": "Ag", "area_percent_of_strongest": 5, "kinetic_energy_and_motion": "O 68%, Ca 19%; shifts H₂O groups"}, {"frequency_cm-1": 350, "symmetry": "Ag", "area_percent_of_strongest": 9, "kinetic_energy_and_motion": "O 71%, F 22%; bends PO₃F groups"}, {"frequency_cm-1": 416, "symmetry": "Ag", "area_percent_of_strongest": 13, "kinetic_energy_and_motion": "O 74%, F 20%; bends PO₃F groups"}, {"frequency_cm-1": 489, "symmetry": "Ag", "area_percent_of_strongest": 5, "kinetic_energy_and_motion": "H 68%, O 20%; turns H₂O groups"}, {"frequency_cm-1": 524, "symmetry": "Ag", "area_percent_of_strongest": 7, "kinetic_energy_and_motion": "O 63%, P 21%; bends PO₃F groups"}, {"frequency_cm-1": 537, "symmetry": "Ag", "area_percent_of_strongest": 5, "kinetic_energy_and_motion": "O 56%, H 18%; bends PO₃F groups"}, {"frequency_cm-1": 579, "symmetry": "Ag", "area_percent_of_strongest": 5, "kinetic_energy_and_motion": "O 61%, P 18%, F 16%; bends PO₃F groups"}, {"frequency_cm-1": 621, "symmetry": "Ag", "area_percent_of_strongest": 2, "kinetic_energy_and_motion": "H 85%; turns H₂O groups"}, {"frequency_cm-1": 693, "symmetry": "Ag", "area_percent_of_strongest": 7, "kinetic_energy_and_motion": "H 91%; turns H₂O groups"}, {"frequency_cm-1": 764, "symmetry": "Ag", "area_percent_of_strongest": 6, "kinetic_energy_and_motion": "H 61%, F 18%, P 17%; turns H₂O groups"}, {"frequency_cm-1": 784, "symmetry": "Ag", "area_percent_of_strongest": 7, "kinetic_energy_and_motion": "H 48%, F 24%, P 20%"}, {"frequency_cm-1": 821, "symmetry": "Ag", "area_percent_of_strongest": 4, "kinetic_energy_and_motion": "H 87%; turns H₂O groups"}, {"frequency_cm-1": 941, "symmetry": "Ag", "area_percent_of_strongest": 2, "kinetic_energy_and_motion": "H 92%; turns H₂O groups"}, {"frequency_cm-1": 1014, "symmetry": "Ag", "area_percent_of_strongest": 71, "kinetic_energy_and_motion": "O 85%; stretches P–O symmetrically"}, {"frequency_cm-1": 1143, "symmetry": "Ag", "area_percent_of_strongest": 4, "kinetic_energy_and_motion": "O 58%, P 41%; stretches P–O antisymmetrically"}, {"frequency_cm-1": 1172, "symmetry": "Ag", "area_percent_of_strongest": 13, "kinetic_energy_and_motion": "O 57%, P 43%; stretches P–O antisymmetrically"}, {"frequency_cm-1": 1587, "symmetry": "Ag", "area_percent_of_strongest": 3, "kinetic_energy_and_motion": "H 93%; bends H₂O groups"}, {"frequency_cm-1": 1670, "symmetry": "Ag", "area_percent_of_strongest": "<1", "kinetic_energy_and_motion": "H 94%; bends H₂O groups"}, {"frequency_cm-1": 3214, "symmetry": "Ag", "area_percent_of_strongest": 61, "kinetic_energy_and_motion": "H 94%; stretches O–H"}, {"frequency_cm-1": 3313, "symmetry": "Ag", "area_percent_of_strongest": 100, "kinetic_energy_and_motion": "H 95%; stretches O–H"}, {"frequency_cm-1": 3547, "symmetry": "Ag", "area_percent_of_strongest": 43, "kinetic_energy_and_motion": "H 94%; stretches O–H"}, {"frequency_cm-1": 3678, "symmetry": "Ag", "area_percent_of_strongest": 24, "kinetic_energy_and_motion": "H 94%; stretches O–H"}], "optical_modes_by_where_symmetry_allows_them": {"Raman": "36Ag", "infrared": "33Au"}, "mean_electronic_permittivity": 2.36}, "ground_state": {"method": "r²SCAN+rVV10", "program": "dft", "energy_above_hull_meV_per_atom": 27, "magnetic_order": "none"}, "notes_on_the_results": {"notes": ["The line at 1014 cm⁻¹ is 71% as strong as the strongest, so the calculation's error could make them change places.", "In the vibration at 3313 cm⁻¹, with the largest move of an atom taken as 0.1 Å, the first-order changes of length include +0.01 to +0.11 Å for O–H (0.97 to 0.99 Å long, and changing most at 0.99).", "For the three strongest lines, the sites with at least 15% of the kinetic energy are: H2 (79%) in the Ag line at 3313 cm⁻¹; O5 (42%), O4 (25%) and O2 (18%) in the Ag line at 1014 cm⁻¹; H4 (79%) in the Ag line at 3214 cm⁻¹. An element's sites are numbered in the structure's order.", "A separate calculation of its harmonic spectrum, by frozen waves, found no imaginary mode at its own wavevectors.", "The remaining notes are on the crystal's structure and ground state.", "Its volume ends 5% smaller than in the measured structure from which it began. The calculation leaves out thermal and zero-point expansion."]}, "run_times": {"this_property": ["r²SCAN+rVV10 finite-difference Γ-point phonons with their ground state (24 atoms, 48 k-points): 4.1 min on 16 vCPUs (AMD EPYC).", "r²SCAN DFPT permittivity and Born charges with their ground state (24 atoms, 48 k-points, further k-points of its own for the field's response): 16 s on 16 vCPUs (AMD EPYC).", "r²SCAN DFPT Raman tensors and χ⁽²⁾ with their ground state (24 atoms, 18 k-points, 48-point k-mesh for the density and further k-points of its own for the field's response): 73 s on 16 vCPUs (Intel Xeon).", "Together these used 89 vCPU-minutes."]}}